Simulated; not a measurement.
{"formula": "AuAs2", "space_group": "Pa-3", "property": "Mössbauer parameters", "of": {"nucleus": "197Au"}, "method": {"name": "r²SCAN", "program": "dft", "known_error": "Those of linear gold(I) were 11 to 38% too small, and those of square-planar gold(III) up to 1.9 mm/s off, most of all where the measured one is near zero."}, "notes": ["Spin–orbit coupling is left out, which can move the gradients at and beside Au. In our tests it moved some heavy elements' by next to nothing, and Bi's in Bi₂Se₃ by over half."], "caution": "The crystal's structure or ground state is in some doubt; see the notes after the results.", "structure": {"cell": {"a": 6.253}, "sites": [["Au", "4a", 0, 0, 0], ["As", "8c", 0.3875, 0.3875, 0.3875]], "relaxed_in": "r²SCAN", "starting_structure": "a calculated one from the Alexandria database"}, "values": {"sites": {"Au": {"isomer_shift_mm_per_s": null, "quadrupole_splitting_mm_per_s": -0.02}}}, "ground_state": {"method": "r²SCAN", "program": "dft", "energy_above_hull_meV_per_atom": 41, "magnetic_order": "none"}, "notes_on_the_results": {"notes": ["The parameters are for atoms at rest. Velocities are for the γ ray of 77.3 keV. The splitting has the sign of eQVzz, for the ground level's tabulated quadrupole moment Q of +547 mb (Stone, IAEA, INDC(NDS)-0833, 2021).", "At Au the isomer shift comes out as +2.23 mm/s.", "At Au, a coarser mesh of k-points changes the quadrupole splitting by 0.01 mm/s.", "So its gradient, in 10²¹ V/m², isn't given as a value: Vzz = −0.188 along ⟨111⟩ and η = 0.", "By Löwdin's projections in the DFT code, Au's d orbitals hold 9.44 electrons, and dxy + dx²−y² − (dxz + dyz)/2 − dz² is −0.03, with z along the axis of Vzz. These counts move charge from anions to cations, so they compare only between sites with like neighbours, and to about 0.03 electron. A positive imbalance makes Vzz more positive, but uneven p orbitals, which aren't counted, often outweigh it.", "The isomer shift is against a source in Pt, from the density at the nucleus by a straight line that is fitted to the measured shifts of 12 sites. It misses those by nearly a fifth of their range, so the shift isn't given as a value.", "The remaining notes are on the crystal's structure and ground state.", "Another structure of this formula, one built by analogy with a form of AuGeAs, in space group C2/c, lies 36 meV per atom below the crystal."]}, "run_times": {"this_property": ["r²SCAN single point with electric field gradients (12 atoms, 864 k-points): 2.0 min on 4 vCPUs (Intel Xeon).", "r²SCAN single point with electric field gradients on a coarser k-mesh as a check (12 atoms, 432 k-points): 11 s on 4 vCPUs (Intel Xeon).", "r²SCAN single point (12 atoms, 432 k-points): 47 s on 4 vCPUs (Intel Xeon).", "Together these used 12 vCPU-minutes."]}}